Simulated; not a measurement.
{"formula": "Ag2Ta4O11", "space_group": "R-3c", "property": "elastic stiffness", "method": {"name": "r²SCAN, from the stresses under strains of about 1% with the atoms relaxed, at 0 K", "program": "dft", "known_error": "In our tests of r²SCAN on semiconductors and insulators without moments, the bulk modulus was typically 6% from the measured one (167 crystals), and the shear modulus 4%, mostly too high (57)."}, "notes": ["The constants are the independent ones, in Voigt's notation, with x along a and y in the plane of a and b.", "The first three moduli are a polycrystal's, as Hill's means of Reuss's and Voigt's bounds, and they give the sound speeds and the Debye temperature. The hydrostatic bulk modulus is a single crystal's, in the limit of zero pressure. The minimum conductivity is Cahill's estimate of what vibrations alone would carry in the same solid fully disordered, at high temperature, and isn't the crystal's.", "An elastically stable crystal can still have unstable vibrations.", "The values leave out spin–orbit coupling.", "The remaining notes are on the crystal's structure and ground state.", "r²SCAN puts Cu's and Ag's filled d levels too high, so such a compound's gap is typically 0.8 to 1.5 eV too narrow, and can close."], "caution": "Some of these results are doubtful; see the notes after them.", "values": {"bulk_modulus_GPa": 187, "shear_modulus_GPa": 46.2, "young_modulus_GPa": 128, "poisson_ratio": 0.39, "elastically_stable": true, "elastic_constants_GPa": {"C11": 240, "C12": 208, "C13": 111, "C33": 339, "C44": 82.2, "C14": -7.1}, "density_g_per_cm3": 9.0, "hydrostatic_bulk_modulus_GPa": 187, "bulk_modulus_bounds_GPa": [187, 187], "shear_modulus_bounds_GPa": [30.4, 61.9], "universal_anisotropy_index": 5.2, "bulk_over_shear_modulus": 4.05, "young_moduli_along_x_y_z_GPa": [56.7, 56.7, 284], "linear_compressibilities_along_x_y_z_per_TPa": [1.79, 1.79, 1.77], "longitudinal_sound_speed_km_per_s": 5.25, "transverse_sound_speed_km_per_s": 2.27, "mean_sound_speed_km_per_s": 2.56, "debye_temperature_K": 332, "minimum_lattice_thermal_conductivity_W_per_m_K": 1.0}, "structure": {"cell": {"a": 6.213, "c": 36.957}, "sites": [["Ag", "12c", 0, 0, 0.1707], ["Ta", "6b", 0, 0, 0], ["Ta", "18e", 0.3635, 0, 0.25], ["O", "12c", 0, 0, 0.0932], ["O", "18e", 0.752, 0, 0.25], ["O", "36f", 0.0347, 0.2768, 0.531]], "relaxed_in": "r²SCAN", "starting_structure": "a calculated one from the Materials Project"}, "ground_state": {"method": "r²SCAN", "program": "dft", "energy_above_hull_meV_per_atom": 0, "magnetic_order": "none"}, "notes_on_the_results": {"notes": ["The crystal is so anisotropic that its polycrystal's shear modulus, and what follows from that, is only a rough guide."]}, "run_times": {"this_property": ["r²SCAN relaxation in a fixed cell for the elastic constants, 5 runs (34 atoms, 50 k-points): from 11 s (2 steps) to 37 s (5 steps) on 16 vCPUs (AMD EPYC), summing to 2.3 min."]}}